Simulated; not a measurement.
{"formula": "LaPd2SnSb", "space_group": "P4/nmm", "property": "relaxed structure and formation energy", "method": {"name": "r²SCAN", "program": "dft", "known_error": "On compounds other than oxides and halides in our tests, it missed measured formation enthalpies by 0.06 eV per atom and volumes by 1.6% on average. Its competing phases and elements may have used any of our builds. Put on one zero, their energies agreed within 0.13 meV per atom in nine of ten, but about one magnetic run in fifty ended in another state."}, "notes": ["A learned potential took the relaxation's first steps, and DFT finished it. No distortion of lower symmetry was looked for, except any that an order of spins or orbitals brings, so the crystal may be unstable against one.", "The values with spin–orbit coupling rest on a further run, with no atom moved. All the others leave it out.", "The hull is built from a list of measured and predicted phases of these elements, in the same method. Most of those were relaxed by a learned potential and then loosely by DFT, which in a few left the potential's cell as it was.", "In our tests the cohesive energies of 22 transition metals missed by 0.4 eV per atom on average, and a compound carries its elements' errors in proportion.", "The states at the Fermi level are averaged over about 0.1 eV.", "A label such as Pd1 counts that element's sites, in the structure's order.", "Our list of phases has no other structure of this formula, so none was compared.", "r²SCAN puts grey tin, the reference for Sn, about 0.1 eV per atom too far below white tin, the metal (against the real difference in Mehl et al., arXiv:2010.07168). So a metal's formation energy can be about 0.1 eV too high for each Sn atom, as our fit to measured intermetallics also finds, with a wide scatter. That changes its energy above the hull only where elemental Sn is a competing phase."], "values": {"formation_energy_eV_per_atom": -0.871, "energy_above_hull_meV_per_atom": 91, "cohesive_energy_eV_per_atom": 4.46, "band_gap_eV": 0.0, "states_at_fermi_level_per_eV_per_atom": 0.59, "unenhanced_sommerfeld_coefficient_mJ_per_K2_per_mol_of_atoms": 1.39, "density_g_per_cm3": 8.54, "volume_Å3_per_atom": 23.04, "magnetic_order": "none", "formation_energy_with_spin_orbit_eV_per_atom": -0.867, "band_gap_with_spin_orbit_eV": 0.0, "states_at_fermi_level_with_spin_orbit_per_eV_per_atom": 0.59, "dimensions_of_bonding": 3, "is_polar": false, "nearest_neighbours_Å": {"Pd–Sn": 2.63, "Pd–Sb": 2.68, "La–Pd": 3.47}, "neighbours": {"La": "8 Pd (4 at 3.47 and 4 at 3.60 Å), 4 Sb at 3.54 Å and 5 Sn (4 at 3.57 and 1 at 3.81 Å)", "Pd1": "4 Sn at 2.68 Å, 4 Pd at 3.34 Å and 4 La at 3.47 Å", "Pd2": "1 Sn at 2.63 Å, 4 Sb at 2.68 Å and 4 La at 3.60 Å", "Sn": "5 Pd (1 at 2.63 and 4 at 2.68 Å) and 5 La (4 at 3.57 and 1 at 3.81 Å)", "Sb": "4 Pd at 2.68 Å, 4 Sb at 3.34 Å and 4 La at 3.54 Å"}, "lowest_mixture_of_other_formulas": [{"formula": "LaPdSb", "space_group": "P6_3/mmc", "share_of_atoms": 0.6, "formation_energy_eV_per_atom": -1.268, "structure_is_from": "the Materials Project"}, {"formula": "PdSn", "space_group": "Pnma", "share_of_atoms": 0.4, "formation_energy_eV_per_atom": -0.503, "structure_is_from": "the Materials Project"}], "energy_above_that_mixture_meV_per_atom": 91}, "structure": {"origin_choice": 2, "cell": {"a": 4.72, "c": 10.343}, "sites": [["La", "2c", 0.25, 0.25, 0.2455], ["Pd", "2a", 0.75, 0.25, 0], ["Pd", "2c", 0.25, 0.25, 0.6229], ["Sn", "2c", 0.25, 0.25, 0.8771], ["Sb", "2b", 0.75, 0.25, 0.5]], "relaxed_in": "r²SCAN", "before_relaxation": {"source": "a calculated one from the Open Quantum Materials Database", "space_group": "P4/nmm", "origin_choice": 2, "cell": {"a": 4.68, "c": 10.583}, "sites": [["La", "2c", 0.25, 0.25, 0.2429], ["Pd", "2a", 0.75, 0.25, 0], ["Pd", "2c", 0.25, 0.25, 0.6272], ["Sn", "2c", 0.25, 0.25, 0.8749], ["Sb", "2b", 0.75, 0.25, 0.5]]}}, "notes_on_the_results": {"notes": ["The formation energy is relative to double hcp La, fcc Pd (ferromagnetic in r²SCAN, unlike the real metal; the moments lower that metal by about 10 meV per Pd atom), grey Sn and rhombohedral Sb.", "No lower state came from starting with parallel or opposed spins."]}, "run_times": {"relaxation_and_ground_state": ["The learned potential PET-MAD, first guess at the structure, which DFT may not use (10 atoms): 9 s on 4 vCPUs (AMD EPYC).", "r²SCAN single point, 7 runs (10 atoms): from 13 s (144 k-points, light settings) to 46 s (144 k-points, spin-polarised, light settings) on 4 vCPUs (Intel Xeon), summing to 3.7 min.", "r²SCAN single point, 4 runs (20 atoms, 72 k-points, spin-polarised, light settings): 14 to 42 s each on 16 vCPUs (Intel Xeon), summing to 1.7 min.", "r²SCAN relaxation (10 atoms, 192 k-points, 6 steps): 14 s on 16 vCPUs (Intel Xeon).", "r²SCAN single point with band energies (10 atoms, 196 k-points, bands at 121 k-points): 12 s on 16 vCPUs (Intel Xeon).", "r²SCAN single point with density of states (10 atoms, 72 k-points, 576-point k-mesh for the density of states): 31 s on 4 vCPUs (Intel Xeon).", "r²SCAN+SOC single point with density of states (10 atoms, 72 k-points, 576-point k-mesh for the density of states): 22 s on 16 vCPUs (Intel Xeon).", "Together these used 58 vCPU-minutes."]}}